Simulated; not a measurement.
{"formula": "AgMg2AlS4", "space_group": "I-42m", "property": "barrier to an ion's migration", "of": {"ion": "Ag", "charge": 1, "mechanism": "vacancy", "path": "the easiest"}, "method": {"name": "r²SCAN in a supercell, on paths from nudged elastic bands in the learned potential PET-MAD", "program": "The DFT code, with UPET 0.3.1 and ASE 3.30 for the paths", "known_error": ""}, "notes": ["The barrier is the least energy, above the lowest form of one isolated vacancy, at which the hops that were found join into an endless path. The energy to make the vacancy, its binding to other defects, and zero-point motion are left out.", "The supercell has 64 atoms and repeats every 11.4 Å, with the crystal's lattice held. The vacancy is made by removing Ag⁺, against a uniform background charge, so no polaron goes with it.", "The potential's own figures, the neighbours at the saddle and the size corrections come from structures that the learned potential PET-MAD relaxed and DFT didn't. The potential was trained on r²SCAN, and has no notion of charge.", "Each energy has its own size correction, for the strain between the defect and its periodic copies, which the potential finds in a cell of 320 atoms. By a sum over point charges, the charge's interaction with its copies makes the barrier too high by about 0.6 eV divided by the static permittivity, which wasn't calculated.", "The search follows a limited number of forms and hops, and can miss a lower path.", "Fixed settings of the search for hops, unless a run says otherwise: BFGS relaxes the defect's forms to 0.015 eV/Å or for 150 steps, whichever comes first. Each hop is first relaxed halfway along, in up to 5 of the roomiest ways past the atoms in between. Only hops that may bear on a barrier, and a few more, get a band, by one of those ways. Another way gets one only if its middle lies below that band's top, so a lower way can be missed. A band starts with 5 to 9 images between its ends, and has springs of 1 eV/Å² and the improved tangent. FIRE moves it to 0.3 eV/Å or for 25 steps, and then, with its top image climbing and looser limits for the others, to 0.04 eV/Å or for 80 steps. A band that passes a resting place is split there. A top image that hasn't settled is then moved on its own, by BFGS. A hop is given up if its ends relax to other places, if over 0.12 eV/Å is left on its top image, or if an atom jumps over 2.2 Å between images. In a larger cell BFGS relaxes each form and saddle to 0.01 eV/Å or for 110 steps, with a saddle kept from moving along its unstable mode, or along its band if none is found. It counts as lost there if its fastest atom's distance to one of its 4 nearest neighbours changes by over 0.3 Å. Any band still running 120 minutes into the search is stopped, and so is any relaxation at 180 minutes.", "Fixed settings of the denser bands in PET-MAD: up to 12 hops that still have no saddle, and may decide the easiest path or the barrier that was asked for, get such bands from two starts, and keep the lower. Those have 7 to 35 images between their ends, whatever number the run has set, and springs of 5 eV/Å². FIRE moves them whole for up to 250 steps, and only then do their top images climb, by BFGS. They are given up 220 minutes into the search, and in this potential the search's other two limits on time are 180 minutes longer than usual.", "Fixed settings of DFT's correction of a hop: it takes up to 10 quasi-Newton steps, which start from the potential's force constants and move no atom over 0.2 Å. They end once the next is predicted to change the energy by under 0.02 eV, or 0.06 after the last that is allowed, and that change is added. A saddle whose first forces reach 0.15 eV/Å (rms) is also tested by a step off it, if any step is left.", "The remaining notes are on the crystal's structure and ground state.", "r²SCAN puts Cu's and Ag's filled d levels too high, so such a compound's gap is typically 0.6 to 1.1 eV too narrow, and can close."], "caution": "Some of these results are doubtful; see the notes after them.", "values": {"barrier_eV": 1.35, "path_crosses_the_crystal": "in the ab plane", "hops_calculated_in_DFT": [{"between": "two Ag sites", "length_Å": 5.72, "direction": "along a", "saddle_above_the_lowest_form_eV": 1.35}], "neighbours_of_the_moving_ion": {"at_the_limiting_saddle": "4 S at 2.51 Å and 2 Mg at 2.84 Å", "nearest_other_atom_there": "Al at 2.98 Å", "nearest_S_there_had_they_not_moved": "2.42 Å", "nearest_S_when_it_is_on_its_lattice_site": "4 at 2.58 Å"}, "size_correction_in_the_barrier_eV": -0.09, "by_the_learned_potential_alone": {"barrier_eV": 1.38, "energies_along_the_limiting_hop_without_size_correction_eV": [0.0, 0.18, 0.58, 1.01, 1.35, 1.47, 1.37, 1.03, 0.6, 0.19, 0.0], "limiting_hop_bows_by_Å": 0.0}}, "structure": {"cell": {"a": 5.718, "c": 10.754}, "sites": [["Ag", "2a", 0, 0, 0], ["Mg", "4d", 0, 0.5, 0.25], ["Al", "2b", 0, 0, 0.5], ["S", "8i", 0.2264, 0.2264, 0.3772]], "relaxed_in": "r²SCAN", "starting_structure": "a calculated one, made by putting other elements into a structure from the Materials Project or the Crystallography Open Database and relaxing it with the learned potential PET-OMat"}, "ground_state": {"method": "r²SCAN", "program": "dft", "energy_above_hull_meV_per_atom": 9, "magnetic_order": "none"}, "notes_on_the_results": {"notes": ["For the vacancy and the saddle, DFT's energy is that of a structure which the potential relaxed and DFT didn't, since DFT's forces on it were already small.", "On the potential's vacancy and saddle, r²SCAN found forces of 0.03 eV/Å (rms), for which the change from relaxing, under 0.02 eV, was only estimated.", "Of 3 candidate hops, the potential has a finished band for each. With no correction for the cell's size, it has the limiting hop's top at 1.47 eV. The lowest hops that this calculation left to the potential are one of 8.09 Å along ⟨110⟩, with its top at 2.06 eV by a path that bows 2.6 Å; one of 6.73 Å along ⟨111⟩, at 2.34 eV.", "Joining hops into one network in all three directions takes 2.29 eV, by a calculation that rests partly on structures which only the potential relaxed.", "In the supercell the potential has 1.47 eV for the saddle that limits its own easiest path, and on the same structures, with no atom moved, a second potential, PET-OMat, has 1.38 eV."]}, "run_times": {"this_property": ["The learned potential PET-MAD, relaxations and nudged elastic bands for a vacancy's hops, then single points of the smaller cell in PET-OMat (63 atoms, at least 3 paths, minima and saddles relaxed again with 319 atoms): 13 min on 16 vCPUs (Intel Xeon).", "The learned potential PET-MAD, finite-difference Hessian to precondition DFT's steps, 2 runs (63 atoms): 74 to 75 s each on 4 vCPUs (AMD EPYC).", "r²SCAN single point, 2 runs (63 atoms, 1 k-point, charged cell): 17 to 19 s each on 4 vCPUs (AMD EPYC).", "Together these used 3.7 vCPU-hours."]}}